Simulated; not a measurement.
{"material": "amorphous La₀.₇Nd₀.₃O₁.₅ on GaN", "family": "amorphous insulators on GaN and silicon carbide", "design": {"channel": "GaN", "host": "La", "guest": "Nd", "share": 0.3, "nitrogen": 0}, "what": "one periodic stack of amorphous La₀.₇Nd₀.₃O₁.₅ and GaN(0001), with two interfaces", "formula": "Ga120La28Nd12H18N120O69", "method": "Quenched from the melt with the learned potential PET-MAD, and partly relaxed in r²SCAN (our DFT code) with the channel's inner planes held. The barriers use this stack's line-up, HSE06 edges for the channel, and dielectric-dependent PBE0 edges for the vibrating glass. The channel is two mirrored halves, whose backs are capped with hydrogen and face each other across a gap.", "check_against_measurements": {"summary": "Barriers for holes were compared with 18 photoemission values from three groups, mostly of simple oxides on GaN. A change of insulator within one group's values was 0.63 eV off, against 1.03 eV for predicting no change, but among the metal oxides alone it was hardly better than predicting no change. Barriers for electrons failed the same check (1.6 eV off, no better than no change), and oxynitrides, the interface's own dipole and the other properties are unchecked.", "properties": {"barrier for holes": {"bar": "missed, with an error in a change of 0.63 eV, where 0.5 was allowed and predicting no change gives 1.03", "least_change_taken_as_resolved": "0.65 eV"}}, "failed": {"barrier for electrons": "an error in a change of 1.63 eV, against a bar of 0.50 and 1.60 for predicting no change"}}, "known_limit": "Against 12 measured cases on GaN and SiC, ten of this method's conduction edges were within about 0.8 eV, as often high as low. MgO's was about 3 eV too low, and that of an oxide of Al and Ti 1.5 eV too high. So a change in the barrier for electrons between insulators was no better than predicting none. Where our DFT code holds a lanthanide's 4f shell in the core, it uses pslibrary's PAW files with an added f projector. That projector was set by agreement with VASP, so a repeat in VASP isn't wholly independent.", "caveats": ["The learned potential treated Nd as La. DFT has Nd with its 4f shell in the core, so the edges leave out any 4f levels.", "By our own rule, a cell is partly crystallised if its cations' strongest Bragg peak is over half a perfect crystal's. Glassy ones have 0.15 to 0.4 of it, and some lie between.", "The hybrid's gaps of these glasses can miss those of real films by about 2 eV either way. Silica's is 9.9 eV against a measured 8.9 (Afanas'ev and Stesmans, 2000), and MgO's barriers on GaN are 2.3 eV for holes and 0.1 for electrons, against a measured 1.2 and 2.8 (Supardan and colleagues, 2019)."], "against_photoemission": "This very pair wasn't compared. In the check's La₂O₃ on GaN, the barrier for holes is 0.97 eV below one group's measured value. This design may miss by another amount.", "quench_ps": 13.8, "partly_crystallised": false, "strongest_bragg_peak_of_the_cations": 0.329, "barriers_ev": {"electrons": 1.565, "holes": 0.379}, "r2scan_gap_at_one_k_point_ev": 2.356, "largest_force_left_ev_angstrom": 0.073, "structure_from_learned_potential": {"lattice_angstrom": [[9.567, 5.524, 0.0], [-9.567, 5.524, 0.0], [0.0, 0.0, 49.311]], "sites_fractional": [["Ga", 0.0074, 0.5008, 0.5703], ["Ga", 0.1696, 0.8311, 0.5582], ["Ga", 0.004, 0.0051, 0.5679], ["Ga", 0.1692, 0.3322, 0.5706], ["Ga", 0.3421, 0.6814, 0.571], ["Ga", 0.3311, 0.1597, 0.5708], ["Ga", 0.5005, 0.5013, 0.5726], ["Ga", 0.6738, 0.8332, 0.5701], ["Ga", 0.506, 0.0016, 0.5599], ["Ga", 0.6625, 0.3312, 0.5686], ["Ga", 0.8408, 0.6666, 0.5703], ["Ga", 0.8364, 0.1654, 0.5714], ["N", 0.1711, 0.6652, 0.5549], ["N", 0.3376, 0.9999, 0.5541], ["N", 0.1723, 0.1687, 0.5558], ["N", 0.3363, 0.5075, 0.5586], ["N", 0.5086, 0.8357, 0.5551], ["N", 0.4946, 0.3318, 0.557], ["N", 0.6709, 0.664, 0.5575], ["N", 0.8356, 0.0008, 0.5562], ["N", 0.6726, 0.169, 0.5553], ["N", 0.8366, 0.498, 0.5572], ["N", 0.0037, 0.8355, 0.5552], ["N", 0.0014, 0.3313, 0.5569], ["Ga", 0.1669, 0.6625, 0.515], ["Ga", 0.3346, 0.0031, 0.5138], ["Ga", 0.1677, 0.1679, 0.5165], ["Ga", 0.334, 0.5003, 0.5178], ["Ga", 0.5009, 0.8305, 0.5153], ["Ga", 0.4989, 0.334, 0.5171], ["Ga", 0.6664, 0.6653, 0.5173], ["Ga", 0.8329, 0.0005, 0.5166], ["Ga", 0.6709, 0.17, 0.5153], ["Ga", 0.8342, 0.5001, 0.517], ["Ga", 0.9969, 0.8334, 0.515], ["Ga", 0.0003, 0.3324, 0.5172], ["N", 0.0, 0.5, 0.5033], ["N", 0.1667, 0.8333, 0.5033], ["N", 0.0, 0.0, 0.5033], ["N", 0.1667, 0.3333, 0.5033], ["N", 0.3333, 0.6667, 0.5033], ["N", 0.3333, 0.1667, 0.5033], ["N", 0.5, 0.5, 0.5033], ["N", 0.6667, 0.8333, 0.5033], ["N", 0.5, 0.0, 0.5033], ["N", 0.6667, 0.3333, 0.5033], ["N", 0.8333, 0.6667, 0.5033], ["N", 0.8333, 0.1667, 0.5033], ["Ga", 0.0, 0.5, 0.4637], ["Ga", 0.1667, 0.8333, 0.4637], ["Ga", 0.0, 0.0, 0.4637], ["Ga", 0.1667, 0.3333, 0.4637], ["Ga", 0.3333, 0.6667, 0.4637], ["Ga", 0.3333, 0.1667, 0.4637], ["Ga", 0.5, 0.5, 0.4637], ["Ga", 0.6667, 0.8333, 0.4637], ["Ga", 0.5, 0.0, 0.4637], ["Ga", 0.6667, 0.3333, 0.4637], ["Ga", 0.8333, 0.6667, 0.4637], ["Ga", 0.8333, 0.1667, 0.4637], ["N", 0.1667, 0.6667, 0.4507], ["N", 0.3333, 1.0, 0.4507], ["N", 0.1667, 0.1667, 0.4507], ["N", 0.3333, 0.5, 0.4507], ["N", 0.5, 0.8333, 0.4507], ["N", 0.5, 0.3333, 0.4507], ["N", 0.6667, 0.6667, 0.4507], ["N", 0.8333, 1.0, 0.4507], ["N", 0.6667, 0.1667, 0.4507], ["N", 0.8333, 0.5, 0.4507], ["N", 0.0, 0.8333, 0.4507], ["N", 1.0, 0.3333, 0.4507], ["Ga", 0.1667, 0.6667, 0.411], ["Ga", 0.3333, 1.0, 0.411], ["Ga", 0.1667, 0.1667, 0.411], ["Ga", 0.3333, 0.5, 0.411], ["Ga", 0.5, 0.8333, 0.411], ["Ga", 0.5, 0.3333, 0.411], ["Ga", 0.6667, 0.6667, 0.411], ["Ga", 0.8333, 1.0, 0.411], ["Ga", 0.6667, 0.1667, 0.411], ["Ga", 0.8333, 0.5, 0.411], ["Ga", 0.0, 0.8333, 0.411], ["Ga", 1.0, 0.3333, 0.411], ["N", 0.0, 0.5, 0.398], ["N", 0.1667, 0.8333, 0.398], ["N", 0.0, 0.0, 0.398], ["N", 0.1667, 0.3333, 0.398], ["N", 0.3333, 0.6667, 0.398], ["N", 0.3333, 0.1667, 0.398], ["N", 0.5, 0.5, 0.398], ["N", 0.6667, 0.8333, 0.398], ["N", 0.5, 0.0, 0.398], ["N", 0.6667, 0.3333, 0.398], ["N", 0.8333, 0.6667, 0.398], ["N", 0.8333, 0.1667, 0.398], ["Ga", 0.0, 0.5, 0.3583], ["Ga", 0.1667, 0.8333, 0.3583], ["Ga", 0.0, 0.0, 0.3583], ["Ga", 0.1667, 0.3333, 0.3583], ["Ga", 0.3333, 0.6667, 0.3583], ["Ga", 0.3333, 0.1667, 0.3583], ["Ga", 0.5, 0.5, 0.3583], ["Ga", 0.6667, 0.8333, 0.3583], ["Ga", 0.5, 0.0, 0.3583], ["Ga", 0.6667, 0.3333, 0.3583], ["Ga", 0.8333, 0.6667, 0.3583], ["Ga", 0.8333, 0.1667, 0.3583], ["N", 0.1667, 0.6667, 0.3453], ["N", 0.3333, 1.0, 0.3453], ["N", 0.1667, 0.1667, 0.3453], ["N", 0.3333, 0.5, 0.3453], ["N", 0.5, 0.8333, 0.3453], ["N", 0.5, 0.3333, 0.3453], ["N", 0.6667, 0.6667, 0.3453], ["N", 0.8333, 1.0, 0.3453], ["N", 0.6667, 0.1667, 0.3453], ["N", 0.8333, 0.5, 0.3453], ["N", 0.0, 0.8333, 0.3453], ["N", 1.0, 0.3333, 0.3453], ["H", 0.3333, 1.0, 0.3247], ["H", 0.1667, 0.1667, 0.3247], ["H", 0.3333, 0.5, 0.3247], ["H", 0.5, 0.8333, 0.3247], ["H", 0.6667, 0.6667, 0.3247], ["H", 0.6667, 0.1667, 0.3247], ["H", 0.8333, 0.5, 0.3247], ["H", 0.0, 0.8333, 0.3247], ["H", 1.0, 0.3333, 0.3247], ["Ga", 0.9997, 0.4957, 0.0102], ["Ga", 0.1682, 0.8367, 0.9999], ["Ga", 0.9998, 0.9976, 0.9981], ["Ga", 0.1634, 0.3276, 0.9999], ["Ga", 0.3326, 0.6608, 0.9999], ["Ga", 0.3359, 0.1642, 0.9986], ["Ga", 0.5029, 0.5028, 0.9958], ["Ga", 0.6681, 0.8352, 0.9965], ["Ga", 0.4951, 0.991, 0.002], ["Ga", 0.6638, 0.3301, 0.0094], ["Ga", 0.8388, 0.6624, 0.9997], ["Ga", 0.8263, 0.1731, 0.9987], ["N", 0.1656, 0.6661, 0.0133], ["N", 0.3329, 0.9987, 0.0138], ["N", 0.168, 0.163, 0.0121], ["N", 0.3333, 0.4941, 0.0122], ["N", 0.5, 0.8259, 0.0131], ["N", 0.4991, 0.3362, 0.0124], ["N", 0.6707, 0.6672, 0.0107], ["N", 0.8329, 0.0052, 0.0106], ["N", 0.6604, 0.1618, 0.015], ["N", 0.832, 0.4958, 0.0155], ["N", 0.9997, 0.832, 0.013], ["N", 0.9978, 0.3281, 0.0143], ["Ga", 0.1701, 0.6702, 0.0537], ["Ga", 0.3333, 0.0004, 0.0529], ["Ga", 0.1664, 0.1652, 0.052], ["Ga", 0.3338, 0.4991, 0.0519], ["Ga", 0.5011, 0.8318, 0.0525], ["Ga", 0.4963, 0.334, 0.0531], ["Ga", 0.6664, 0.6671, 0.0512], ["Ga", 0.8331, 0.9997, 0.0512], ["Ga", 0.6663, 0.1637, 0.0543], ["Ga", 0.8329, 0.5019, 0.0555], ["Ga", 0.0003, 0.8341, 0.0524], ["Ga", 1.0, 0.3294, 0.0541], ["N", 0.0, 0.5, 0.0656], ["N", 0.1667, 0.8333, 0.0656], ["N", 0.0, 0.0, 0.0656], ["N", 0.1667, 0.3333, 0.0656], ["N", 0.3333, 0.6667, 0.0656], ["N", 0.3333, 0.1667, 0.0656], ["N", 0.5, 0.5, 0.0656], ["N", 0.6667, 0.8333, 0.0656], ["N", 0.5, 0.0, 0.0656], ["N", 0.6667, 0.3333, 0.0656], ["N", 0.8333, 0.6667, 0.0656], ["N", 0.8333, 0.1667, 0.0656], ["Ga", 0.0, 0.5, 0.1053], ["Ga", 0.1667, 0.8333, 0.1053], ["Ga", 0.0, 0.0, 0.1053], ["Ga", 0.1667, 0.3333, 0.1053], ["Ga", 0.3333, 0.6667, 0.1053], ["Ga", 0.3333, 0.1667, 0.1053], ["Ga", 0.5, 0.5, 0.1053], ["Ga", 0.6667, 0.8333, 0.1053], ["Ga", 0.5, 0.0, 0.1053], ["Ga", 0.6667, 0.3333, 0.1053], ["Ga", 0.8333, 0.6667, 0.1053], ["Ga", 0.8333, 0.1667, 0.1053], ["N", 0.1667, 0.6667, 0.1183], ["N", 0.3333, 1.0, 0.1183], ["N", 0.1667, 0.1667, 0.1183], ["N", 0.3333, 0.5, 0.1183], ["N", 0.5, 0.8333, 0.1183], ["N", 0.5, 0.3333, 0.1183], ["N", 0.6667, 0.6667, 0.1183], ["N", 0.8333, 1.0, 0.1183], ["N", 0.6667, 0.1667, 0.1183], ["N", 0.8333, 0.5, 0.1183], ["N", 0.0, 0.8333, 0.1183], ["N", 1.0, 0.3333, 0.1183], ["Ga", 0.1667, 0.6667, 0.158], ["Ga", 0.3333, 1.0, 0.158], ["Ga", 0.1667, 0.1667, 0.158], ["Ga", 0.3333, 0.5, 0.158], ["Ga", 0.5, 0.8333, 0.158], ["Ga", 0.5, 0.3333, 0.158], ["Ga", 0.6667, 0.6667, 0.158], ["Ga", 0.8333, 1.0, 0.158], ["Ga", 0.6667, 0.1667, 0.158], ["Ga", 0.8333, 0.5, 0.158], ["Ga", 0.0, 0.8333, 0.158], ["Ga", 1.0, 0.3333, 0.158], ["N", 0.0, 0.5, 0.171], ["N", 0.1667, 0.8333, 0.171], ["N", 0.0, 0.0, 0.171], ["N", 0.1667, 0.3333, 0.171], ["N", 0.3333, 0.6667, 0.171], ["N", 0.3333, 0.1667, 0.171], ["N", 0.5, 0.5, 0.171], ["N", 0.6667, 0.8333, 0.171], ["N", 0.5, 0.0, 0.171], ["N", 0.6667, 0.3333, 0.171], ["N", 0.8333, 0.6667, 0.171], ["N", 0.8333, 0.1667, 0.171], ["Ga", 0.0, 0.5, 0.2107], ["Ga", 0.1667, 0.8333, 0.2107], ["Ga", 0.0, 0.0, 0.2107], ["Ga", 0.1667, 0.3333, 0.2107], ["Ga", 0.3333, 0.6667, 0.2107], ["Ga", 0.3333, 0.1667, 0.2107], ["Ga", 0.5, 0.5, 0.2107], ["Ga", 0.6667, 0.8333, 0.2107], ["Ga", 0.5, 0.0, 0.2107], ["Ga", 0.6667, 0.3333, 0.2107], ["Ga", 0.8333, 0.6667, 0.2107], ["Ga", 0.8333, 0.1667, 0.2107], ["N", 0.1667, 0.6667, 0.2237], ["N", 0.3333, 1.0, 0.2237], ["N", 0.1667, 0.1667, 0.2237], ["N", 0.3333, 0.5, 0.2237], ["N", 0.5, 0.8333, 0.2237], ["N", 0.5, 0.3333, 0.2237], ["N", 0.6667, 0.6667, 0.2237], ["N", 0.8333, 1.0, 0.2237], ["N", 0.6667, 0.1667, 0.2237], ["N", 0.8333, 0.5, 0.2237], ["N", 0.0, 0.8333, 0.2237], ["N", 1.0, 0.3333, 0.2237], ["H", 0.3333, 1.0, 0.2443], ["H", 0.1667, 0.1667, 0.2443], ["H", 0.3333, 0.5, 0.2443], ["H", 0.5, 0.8333, 0.2443], ["H", 0.6667, 0.6667, 0.2443], ["H", 0.6667, 0.1667, 0.2443], ["H", 0.8333, 0.5, 0.2443], ["H", 0.0, 0.8333, 0.2443], ["H", 1.0, 0.3333, 0.2443], ["La", 0.4622, 0.2944, 0.6339], ["O", 0.996, 0.352, 0.7773], ["O", 0.0271, 0.3365, 0.9014], ["O", 0.2971, 0.5539, 0.6789], ["O", 0.7236, 0.0473, 0.7846], ["O", 0.2599, 0.2352, 0.9101], ["O", 0.7207, 0.9388, 0.7257], ["La", 0.8844, 0.1378, 0.7484], ["Nd", 0.0048, 0.1409, 0.6388], ["La", 0.6274, 0.0487, 0.6967], ["La", 0.8066, 0.2354, 0.813], ["O", 0.5156, 0.9914, 0.9656], ["Nd", 0.0818, 0.3934, 0.6983], ["O", 0.3249, 0.4497, 0.8652], ["O", 0.0415, 0.5183, 0.6069], ["O", 0.8941, 0.1235, 0.8451], ["O", 0.8187, 0.1555, 0.6088], ["Nd", 0.581, 0.1935, 0.942], ["O", 0.4754, 0.493, 0.7909], ["La", 0.9623, 0.5246, 0.7533], ["Nd", 0.1802, 0.5497, 0.8734], ["O", 0.7398, 0.9485, 0.6629], ["O", 0.0226, 0.3546, 0.6546], ["O", 0.702, 0.4757, 0.6511], ["La", 0.713, 0.5695, 0.797], ["O", 0.4044, 0.7278, 0.7321], ["O", 0.2008, 0.7774, 0.8575], ["La", 0.527, 0.4079, 0.882], ["O", 0.6655, 0.8305, 0.6071], ["O", 0.9144, 0.9622, 0.9086], ["O", 0.0105, 0.1482, 0.7019], ["O", 0.3713, 0.1726, 0.862], ["O", 0.6323, 0.2935, 0.6045], ["O", 0.673, 0.3303, 0.7922], ["O", 0.3473, 0.204, 0.7621], ["O", 0.3582, 0.6979, 0.8052], ["O", 0.1705, 0.7432, 0.7585], ["Nd", 0.0733, 0.6234, 0.9439], ["Nd", 0.7205, 0.6957, 0.636], ["La", 0.5892, 0.9633, 0.6316], ["O", 0.2443, 0.2092, 0.6592], ["O", 0.8688, 0.6258, 0.9646], ["Nd", 0.443, 0.2157, 0.8179], ["O", 0.1265, 0.3121, 0.9633], ["La", 0.4818, 0.6307, 0.833], ["O", 0.9652, 0.8734, 0.6559], ["O", 0.4232, 0.8965, 0.6742], ["O", 0.7138, 0.066, 0.9056], ["O", 0.0235, 0.5723, 0.7081], ["La", 0.1788, 0.9652, 0.7632], ["La", 0.1572, 0.1851, 0.8651], ["O", 0.1673, 0.3199, 0.6078], ["La", 0.8016, 0.7485, 0.9355], ["La", 0.2986, 0.4369, 0.9346], ["O", 0.9529, 0.4918, 0.8545], ["La", 0.9465, 0.7109, 0.8697], ["O", 0.8858, 0.6945, 0.6068], ["O", 0.0004, 0.9297, 0.8549], ["O", 0.6224, 0.1574, 0.8448], ["O", 0.8069, 0.2273, 0.9641], ["La", 0.747, 0.4914, 0.6962], ["O", 0.181, 0.8337, 0.9629], ["O", 0.7191, 0.6695, 0.8901], ["La", 0.471, 0.8297, 0.9343], ["O", 0.5144, 0.3394, 0.7064], ["Nd", 0.1931, 0.0109, 0.9318], ["O", 0.4635, 0.0173, 0.7361], ["Nd", 0.9355, 0.9632, 0.8121], ["O", 0.7177, 0.7712, 0.8232], ["O", 0.3137, 0.0973, 0.6062], ["O", 0.2521, 0.6364, 0.9138], ["Nd", 0.8712, 0.8993, 0.6975], ["O", 0.7911, 0.279, 0.7258], ["La", 0.2579, 0.7964, 0.709], ["O", 0.0133, 0.9997, 0.6048], ["O", 0.6624, 0.1766, 0.6574], ["O", 0.5011, 0.499, 0.6107], ["O", 0.3562, 0.7409, 0.6066], ["O", 0.4092, 0.003, 0.9148], ["La", 0.2556, 0.1887, 0.7044], ["O", 0.209, 0.1974, 0.8175], ["La", 0.8095, 0.2773, 0.8798], ["Nd", 0.8288, 0.3651, 0.6312], ["O", 0.6916, 0.6654, 0.6895], ["O", 0.9719, 0.763, 0.7985], ["O", 0.0337, 0.0691, 0.7686], ["O", 0.3085, 0.6466, 0.9634], ["O", 0.0177, 0.7438, 0.9134], ["La", 0.1047, 0.8821, 0.6238], ["O", 0.3673, 0.1635, 0.9622], ["O", 0.5925, 0.4545, 0.839], ["O", 0.501, 0.5024, 0.9586], ["O", 0.5055, 0.8035, 0.8685], ["O", 0.7575, 0.5277, 0.7473], ["La", 0.7577, 0.9123, 0.8737], ["O", 0.1511, 0.9485, 0.7162], ["O", 0.6723, 0.8395, 0.9587], ["O", 0.9997, 0.9842, 0.961], ["La", 0.4855, 0.8753, 0.7693], ["La", 0.9212, 0.1375, 0.9358], ["La", 0.4296, 0.9731, 0.8689], ["O", 0.3423, 0.9697, 0.7996], ["La", 0.462, 0.5882, 0.7107], ["O", 0.2598, 0.3863, 0.728], ["Nd", 0.2464, 0.3369, 0.7776], ["La", 0.2389, 0.5269, 0.6304], ["O", 0.6702, 0.3406, 0.9041], ["La", 0.5736, 0.2637, 0.7477], ["La", 0.1769, 0.7426, 0.8111]]}, "structure_after_r2scan": {"lattice_angstrom": [[9.567, 5.524, 0.0], [-9.567, 5.524, 0.0], [0.0, 0.0, 49.311]], "sites_fractional": [["Ga", 0.0022, 0.4989, 0.57], ["Ga", 0.1669, 0.8309, 0.5609], ["Ga", 0.0029, 0.0048, 0.569], ["Ga", 0.165, 0.3286, 0.5711], ["Ga", 0.339, 0.6772, 0.5709], ["Ga", 0.3317, 0.1612, 0.5701], ["Ga", 0.5, 0.4997, 0.5736], ["Ga", 0.6723, 0.8327, 0.5713], ["Ga", 0.5035, 0.002, 0.56], ["Ga", 0.6617, 0.3333, 0.5676], ["Ga", 0.8399, 0.6678, 0.5715], ["Ga", 0.8316, 0.1648, 0.5708], ["N", 0.1685, 0.6652, 0.5553], ["N", 0.3346, 0.9983, 0.5538], ["N", 0.1707, 0.1676, 0.5558], ["N", 0.3341, 0.5044, 0.5587], ["N", 0.5065, 0.8353, 0.5555], ["N", 0.4933, 0.3325, 0.5563], ["N", 0.6692, 0.6644, 0.5578], ["N", 0.8339, 0.0001, 0.5565], ["N", 0.6697, 0.169, 0.5546], ["N", 0.8352, 0.5002, 0.5566], ["N", 0.0023, 0.8362, 0.5555], ["N", 0.9987, 0.3301, 0.5566], ["Ga", 0.1667, 0.6636, 0.5157], ["Ga", 0.3332, 0.0019, 0.5142], ["Ga", 0.1673, 0.1677, 0.5168], ["Ga", 0.3338, 0.4996, 0.5183], ["Ga", 0.5011, 0.8306, 0.5158], ["Ga", 0.4984, 0.3343, 0.5171], ["Ga", 0.6663, 0.6653, 0.518], ["Ga", 0.8328, 0.0001, 0.5171], ["Ga", 0.6704, 0.1698, 0.5153], ["Ga", 0.8342, 0.501, 0.5171], ["Ga", 0.9972, 0.8335, 0.5158], ["Ga", 0.0001, 0.3324, 0.5173], ["N", 0.0, 0.5, 0.5033], ["N", 0.1667, 0.8333, 0.5033], ["N", 0.0, 0.0, 0.5033], ["N", 0.1667, 0.3333, 0.5033], ["N", 0.3333, 0.6667, 0.5033], ["N", 0.3333, 0.1667, 0.5033], ["N", 0.5, 0.5, 0.5033], ["N", 0.6667, 0.8333, 0.5033], ["N", 0.5, 0.0, 0.5033], ["N", 0.6667, 0.3333, 0.5033], ["N", 0.8333, 0.6667, 0.5033], ["N", 0.8333, 0.1667, 0.5033], ["Ga", 0.0, 0.5, 0.4637], ["Ga", 0.1667, 0.8333, 0.4637], ["Ga", 0.0, 0.0, 0.4637], ["Ga", 0.1667, 0.3333, 0.4637], ["Ga", 0.3333, 0.6667, 0.4637], ["Ga", 0.3333, 0.1667, 0.4637], ["Ga", 0.5, 0.5, 0.4637], ["Ga", 0.6667, 0.8333, 0.4637], ["Ga", 0.5, 0.0, 0.4637], ["Ga", 0.6667, 0.3333, 0.4637], ["Ga", 0.8333, 0.6667, 0.4637], ["Ga", 0.8333, 0.1667, 0.4637], ["N", 0.1667, 0.6667, 0.4507], ["N", 0.3333, 1.0, 0.4507], ["N", 0.1667, 0.1667, 0.4507], ["N", 0.3333, 0.5, 0.4507], ["N", 0.5, 0.8333, 0.4507], ["N", 0.5, 0.3333, 0.4507], ["N", 0.6667, 0.6667, 0.4507], ["N", 0.8333, 1.0, 0.4507], ["N", 0.6667, 0.1667, 0.4507], ["N", 0.8333, 0.5, 0.4507], ["N", 0.0, 0.8333, 0.4507], ["N", 1.0, 0.3333, 0.4507], ["Ga", 0.1667, 0.6667, 0.411], ["Ga", 0.3333, 1.0, 0.411], ["Ga", 0.1667, 0.1667, 0.411], ["Ga", 0.3333, 0.5, 0.411], ["Ga", 0.5, 0.8333, 0.411], ["Ga", 0.5, 0.3333, 0.411], ["Ga", 0.6667, 0.6667, 0.411], ["Ga", 0.8333, 1.0, 0.411], ["Ga", 0.6667, 0.1667, 0.411], ["Ga", 0.8333, 0.5, 0.411], ["Ga", 0.0, 0.8333, 0.411], ["Ga", 1.0, 0.3333, 0.411], ["N", 0.0, 0.5, 0.398], ["N", 0.1667, 0.8333, 0.398], ["N", 0.0, 0.0, 0.398], ["N", 0.1667, 0.3333, 0.398], ["N", 0.3333, 0.6667, 0.398], ["N", 0.3333, 0.1667, 0.398], ["N", 0.5, 0.5, 0.398], ["N", 0.6667, 0.8333, 0.398], ["N", 0.5, 0.0, 0.398], ["N", 0.6667, 0.3333, 0.398], ["N", 0.8333, 0.6667, 0.398], ["N", 0.8333, 0.1667, 0.398], ["Ga", 0.0, 0.5, 0.3583], ["Ga", 0.1667, 0.8333, 0.3583], ["Ga", 0.0, 0.0, 0.3583], ["Ga", 0.1667, 0.3333, 0.3583], ["Ga", 0.3333, 0.6667, 0.3583], ["Ga", 0.3333, 0.1667, 0.3583], ["Ga", 0.5, 0.5, 0.3583], ["Ga", 0.6667, 0.8333, 0.3583], ["Ga", 0.5, 0.0, 0.3583], ["Ga", 0.6667, 0.3333, 0.3583], ["Ga", 0.8333, 0.6667, 0.3583], ["Ga", 0.8333, 0.1667, 0.3583], ["N", 0.1667, 0.6667, 0.3453], ["N", 0.3333, 1.0, 0.3453], ["N", 0.1667, 0.1667, 0.3453], ["N", 0.3333, 0.5, 0.3453], ["N", 0.5, 0.8333, 0.3453], ["N", 0.5, 0.3333, 0.3453], ["N", 0.6667, 0.6667, 0.3453], ["N", 0.8333, 1.0, 0.3453], ["N", 0.6667, 0.1667, 0.3453], ["N", 0.8333, 0.5, 0.3453], ["N", 0.0, 0.8333, 0.3453], ["N", 1.0, 0.3333, 0.3453], ["H", 0.3333, 1.0, 0.3247], ["H", 0.1667, 0.1667, 0.3247], ["H", 0.3333, 0.5, 0.3247], ["H", 0.5, 0.8333, 0.3247], ["H", 0.6667, 0.6667, 0.3247], ["H", 0.6667, 0.1667, 0.3247], ["H", 0.8333, 0.5, 0.3247], ["H", 0.0, 0.8333, 0.3247], ["H", 1.0, 0.3333, 0.3247], ["Ga", 0.9988, 0.4963, 0.0089], ["Ga", 0.1687, 0.8405, 0.0008], ["Ga", 0.999, 0.0001, 0.9972], ["Ga", 0.1629, 0.3307, 0.9993], ["Ga", 0.3312, 0.6632, 0.9996], ["Ga", 0.3399, 0.1682, 0.9975], ["Ga", 0.5004, 0.5045, 0.9955], ["Ga", 0.665, 0.8356, 0.9963], ["Ga", 0.4954, 0.9938, 0.001], ["Ga", 0.6644, 0.3314, 0.0077], ["Ga", 0.838, 0.6642, 0.9995], ["Ga", 0.8259, 0.1741, 0.9978], ["N", 0.1641, 0.6677, 0.0134], ["N", 0.335, 0.0029, 0.0139], ["N", 0.1694, 0.1656, 0.0113], ["N", 0.332, 0.4967, 0.0123], ["N", 0.4987, 0.8281, 0.0131], ["N", 0.5007, 0.3393, 0.0123], ["N", 0.6697, 0.6684, 0.0107], ["N", 0.832, 0.0061, 0.0104], ["N", 0.6609, 0.1635, 0.0146], ["N", 0.8319, 0.4974, 0.0152], ["N", 0.9987, 0.8347, 0.013], ["N", 0.9966, 0.3291, 0.0142], ["Ga", 0.1694, 0.6696, 0.0534], ["Ga", 0.3341, 0.0013, 0.0527], ["Ga", 0.1668, 0.1655, 0.0513], ["Ga", 0.3336, 0.4994, 0.0517], ["Ga", 0.5008, 0.8323, 0.0522], ["Ga", 0.4968, 0.3344, 0.0525], ["Ga", 0.6661, 0.6671, 0.0509], ["Ga", 0.8329, 0.0, 0.0508], ["Ga", 0.6662, 0.1642, 0.0537], ["Ga", 0.8327, 0.5015, 0.0548], ["Ga", 0.9997, 0.8344, 0.0522], ["Ga", 0.9998, 0.3298, 0.0536], ["N", 0.0, 0.5, 0.0656], ["N", 0.1667, 0.8333, 0.0656], ["N", 0.0, 0.0, 0.0656], ["N", 0.1667, 0.3333, 0.0656], ["N", 0.3333, 0.6667, 0.0656], ["N", 0.3333, 0.1667, 0.0656], ["N", 0.5, 0.5, 0.0656], ["N", 0.6667, 0.8333, 0.0656], ["N", 0.5, 0.0, 0.0656], ["N", 0.6667, 0.3333, 0.0656], ["N", 0.8333, 0.6667, 0.0656], ["N", 0.8333, 0.1667, 0.0656], ["Ga", 0.0, 0.5, 0.1053], ["Ga", 0.1667, 0.8333, 0.1053], ["Ga", 0.0, 0.0, 0.1053], ["Ga", 0.1667, 0.3333, 0.1053], ["Ga", 0.3333, 0.6667, 0.1053], ["Ga", 0.3333, 0.1667, 0.1053], ["Ga", 0.5, 0.5, 0.1053], ["Ga", 0.6667, 0.8333, 0.1053], ["Ga", 0.5, 0.0, 0.1053], ["Ga", 0.6667, 0.3333, 0.1053], ["Ga", 0.8333, 0.6667, 0.1053], ["Ga", 0.8333, 0.1667, 0.1053], ["N", 0.1667, 0.6667, 0.1183], ["N", 0.3333, 1.0, 0.1183], ["N", 0.1667, 0.1667, 0.1183], ["N", 0.3333, 0.5, 0.1183], ["N", 0.5, 0.8333, 0.1183], ["N", 0.5, 0.3333, 0.1183], ["N", 0.6667, 0.6667, 0.1183], ["N", 0.8333, 1.0, 0.1183], ["N", 0.6667, 0.1667, 0.1183], ["N", 0.8333, 0.5, 0.1183], ["N", 0.0, 0.8333, 0.1183], ["N", 1.0, 0.3333, 0.1183], ["Ga", 0.1667, 0.6667, 0.158], ["Ga", 0.3333, 1.0, 0.158], ["Ga", 0.1667, 0.1667, 0.158], ["Ga", 0.3333, 0.5, 0.158], ["Ga", 0.5, 0.8333, 0.158], ["Ga", 0.5, 0.3333, 0.158], ["Ga", 0.6667, 0.6667, 0.158], ["Ga", 0.8333, 1.0, 0.158], ["Ga", 0.6667, 0.1667, 0.158], ["Ga", 0.8333, 0.5, 0.158], ["Ga", 0.0, 0.8333, 0.158], ["Ga", 1.0, 0.3333, 0.158], ["N", 0.0, 0.5, 0.171], ["N", 0.1667, 0.8333, 0.171], ["N", 0.0, 0.0, 0.171], ["N", 0.1667, 0.3333, 0.171], ["N", 0.3333, 0.6667, 0.171], ["N", 0.3333, 0.1667, 0.171], ["N", 0.5, 0.5, 0.171], ["N", 0.6667, 0.8333, 0.171], ["N", 0.5, 0.0, 0.171], ["N", 0.6667, 0.3333, 0.171], ["N", 0.8333, 0.6667, 0.171], ["N", 0.8333, 0.1667, 0.171], ["Ga", 0.0, 0.5, 0.2107], ["Ga", 0.1667, 0.8333, 0.2107], ["Ga", 0.0, 0.0, 0.2107], ["Ga", 0.1667, 0.3333, 0.2107], ["Ga", 0.3333, 0.6667, 0.2107], ["Ga", 0.3333, 0.1667, 0.2107], ["Ga", 0.5, 0.5, 0.2107], ["Ga", 0.6667, 0.8333, 0.2107], ["Ga", 0.5, 0.0, 0.2107], ["Ga", 0.6667, 0.3333, 0.2107], ["Ga", 0.8333, 0.6667, 0.2107], ["Ga", 0.8333, 0.1667, 0.2107], ["N", 0.1667, 0.6667, 0.2237], ["N", 0.3333, 1.0, 0.2237], ["N", 0.1667, 0.1667, 0.2237], ["N", 0.3333, 0.5, 0.2237], ["N", 0.5, 0.8333, 0.2237], ["N", 0.5, 0.3333, 0.2237], ["N", 0.6667, 0.6667, 0.2237], ["N", 0.8333, 1.0, 0.2237], ["N", 0.6667, 0.1667, 0.2237], ["N", 0.8333, 0.5, 0.2237], ["N", 0.0, 0.8333, 0.2237], ["N", 1.0, 0.3333, 0.2237], ["H", 0.3333, 1.0, 0.2443], ["H", 0.1667, 0.1667, 0.2443], ["H", 0.3333, 0.5, 0.2443], ["H", 0.5, 0.8333, 0.2443], ["H", 0.6667, 0.6667, 0.2443], ["H", 0.6667, 0.1667, 0.2443], ["H", 0.8333, 0.5, 0.2443], ["H", 0.0, 0.8333, 0.2443], ["H", 1.0, 0.3333, 0.2443], ["La", 0.4696, 0.2786, 0.636], ["O", 0.9718, 0.3525, 0.7742], ["O", 0.0233, 0.3363, 0.8949], ["O", 0.2794, 0.512, 0.6766], ["O", 0.6615, 0.0676, 0.7765], ["O", 0.1972, 0.2157, 0.9141], ["O", 0.6996, 0.9412, 0.7233], ["La", 0.8536, 0.1369, 0.7463], ["Nd", 0.9386, 0.1124, 0.6381], ["La", 0.5988, 0.0475, 0.6939], ["La", 0.7624, 0.2244, 0.8096], ["O", 0.5157, 0.991, 0.965], ["Nd", 0.066, 0.3872, 0.6973], ["O", 0.3231, 0.4653, 0.8693], ["O", 0.0222, 0.506, 0.6065], ["O", 0.8549, 0.1155, 0.8412], ["O", 0.7988, 0.1507, 0.6077], ["Nd", 0.5926, 0.1882, 0.9381], ["O", 0.453, 0.5179, 0.7863], ["La", 0.9591, 0.5391, 0.7543], ["Nd", 0.1777, 0.5668, 0.8734], ["O", 0.7161, 0.9703, 0.6618], ["O", 0.9927, 0.3395, 0.6542], ["O", 0.711, 0.4761, 0.652], ["La", 0.6854, 0.5757, 0.7928], ["O", 0.375, 0.7223, 0.7281], ["O", 0.1935, 0.791, 0.8596], ["La", 0.5316, 0.4245, 0.8796], ["O", 0.6626, 0.8311, 0.6081], ["O", 0.8818, 0.9589, 0.9076], ["O", 0.9936, 0.146, 0.6982], ["O", 0.3547, 0.1871, 0.8633], ["O", 0.6326, 0.2998, 0.603], ["O", 0.6356, 0.3331, 0.7915], ["O", 0.3228, 0.2034, 0.7638], ["O", 0.3258, 0.7011, 0.8068], ["O", 0.1665, 0.7548, 0.7595], ["Nd", 0.0755, 0.6458, 0.9443], ["Nd", 0.7149, 0.6845, 0.6355], ["La", 0.5495, 0.943, 0.6301], ["O", 0.2427, 0.1298, 0.6591], ["O", 0.8673, 0.6284, 0.9645], ["Nd", 0.4134, 0.2219, 0.8174], ["O", 0.1222, 0.3244, 0.9633], ["La", 0.46, 0.6304, 0.8309], ["O", 0.926, 0.888, 0.655], ["O", 0.3896, 0.8799, 0.6701], ["O", 0.7017, 0.0921, 0.9067], ["O", 0.012, 0.5655, 0.709], ["La", 0.1464, 0.9642, 0.7629], ["La", 0.1446, 0.2021, 0.8661], ["O", 0.1528, 0.3125, 0.6078], ["La", 0.7986, 0.7578, 0.9354], ["La", 0.2911, 0.4435, 0.9333], ["O", 0.953, 0.5185, 0.856], ["La", 0.9463, 0.731, 0.8713], ["O", 0.8808, 0.6952, 0.6074], ["O", 0.9933, 0.9437, 0.8538], ["O", 0.601, 0.173, 0.8435], ["O", 0.807, 0.231, 0.9635], ["La", 0.7289, 0.4855, 0.6978], ["O", 0.1861, 0.8486, 0.9642], ["O", 0.7128, 0.6721, 0.8895], ["La", 0.4622, 0.8308, 0.9333], ["O", 0.489, 0.3456, 0.7073], ["Nd", 0.1995, 0.0212, 0.9331], ["O", 0.412, 0.0069, 0.7321], ["Nd", 0.9188, 0.9683, 0.8127], ["O", 0.6947, 0.7847, 0.8217], ["O", 0.3206, 0.097, 0.6049], ["O", 0.2359, 0.6351, 0.9147], ["Nd", 0.8487, 0.897, 0.6973], ["O", 0.7493, 0.2655, 0.7208], ["La", 0.2337, 0.7986, 0.707], ["O", 0.0128, 0.0122, 0.6055], ["O", 0.607, 0.17, 0.6536], ["O", 0.505, 0.4949, 0.611], ["O", 0.3473, 0.7293, 0.6065], ["O", 0.3973, 0.0043, 0.9148], ["La", 0.2294, 0.1758, 0.7036], ["O", 0.1982, 0.2262, 0.8181], ["La", 0.8053, 0.2902, 0.8766], ["Nd", 0.8172, 0.3623, 0.6309], ["O", 0.6733, 0.6636, 0.688], ["O", 0.9541, 0.7787, 0.7958], ["O", 0.0057, 0.0781, 0.7699], ["O", 0.3018, 0.6522, 0.9634], ["O", 0.0241, 0.7723, 0.915], ["La", 0.1213, 0.93, 0.6314], ["O", 0.381, 0.1726, 0.9615], ["O", 0.5649, 0.4665, 0.8352], ["O", 0.4876, 0.5049, 0.9587], ["O", 0.4886, 0.8105, 0.8705], ["O", 0.7464, 0.5303, 0.7473], ["La", 0.7337, 0.9137, 0.872], ["O", 0.0939, 0.9331, 0.7161], ["O", 0.6612, 0.8329, 0.9589], ["O", 0.9971, 0.9884, 0.9601], ["La", 0.4346, 0.8583, 0.7667], ["La", 0.9327, 0.152, 0.9327], ["La", 0.4165, 0.9876, 0.8686], ["O", 0.3107, 0.9791, 0.8017], ["La", 0.4411, 0.573, 0.7105], ["O", 0.227, 0.3738, 0.728], ["Nd", 0.2178, 0.3349, 0.776], ["La", 0.2157, 0.5102, 0.6301], ["O", 0.6679, 0.3498, 0.9026], ["La", 0.5464, 0.249, 0.7479], ["La", 0.1535, 0.7556, 0.8136]]}, "definitions": "The barrier for holes is the channel's valence edge less the insulator's, and that for electrons is the insulator's conduction edge less the channel's. By our own rule, the glass's valence edge passes over one filled level for every 20 anions, which in oxides usually puts it 0.2 to 0.7 eV under the highest, and with nitrogen can put it further. Its conduction edge passes over up to as many empty levels that are spread over fewer than ten atoms.", "run_times": ["r²SCAN and HSE06 on the channel's crystal in our DFT code (4 atoms): 11 s on 16 vCPUs (Intel Xeon).", "melt, quench and vibrations of the glass with PET-MAD, 6 runs (90 atoms): 1,825 to 2,388 s each on 4 vCPUs (AMD EPYC).", "r²SCAN relaxation of the glass in our DFT code, 6 runs (90 atoms): 134 to 750 s each on 16 vCPUs (AMD EPYC, Intel Xeon).", "levels of the glass in our DFT code, once with HSE06 and twice with dielectric-dependent PBE0, 6 runs (90 atoms): 271 to 945 s each on 16 vCPUs (AMD EPYC, Intel Xeon).", "melt and quench of the insulator on the channel with PET-MAD, 10 runs (277 atoms): 642 to 1,619 s each on 16 vCPUs (AMD EPYC, Intel Xeon).", "r²SCAN relaxation of the stack in our DFT code, 10 runs (367 atoms): 514 to 1,457 s each on 16 vCPUs (Intel Xeon)."]}